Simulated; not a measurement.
{"formula": "NiNb2O6", "space_group": "P1", "property": "band gap", "method": {"name": "HSE06, without phonons or spin–orbit coupling", "program": "dft", "known_error": "In our tests on 44 magnetic insulators of 3d metals, HSE06 missed the measured gap, mostly an edge of absorption, by 0.7 eV on average, and was usually too wide."}, "notes": ["The least direct gap is taken within one spin.", "Excitations within a partly filled d shell can absorb light far below this gap.", "Coordinates of k are in the reciprocal axes of the conventional cell.", "The remaining notes are on the crystal's structure and ground state.", "r²SCAN+U can choose the wrong magnetic order, or give one to a crystal that really has none."], "structure": {"cell": {"a": 5.612, "b": 5.613, "c": 7.392, "alpha": 71.95, "beta": 72, "gamma": 71.85}, "sites": [["Ni", "1a", 0, 0, 0], ["Ni", "1a", 0.3181, 0.3188, 0.676], ["Nb", "1a", 0.0201, 0.9939, 0.5262], ["Nb", "1a", 0.3257, 0.3003, 0.1546], ["Nb", "1a", 0.6588, 0.66, 0.8121], ["Nb", "1a", 0.674, 0.636, 0.3203], ["O", "1a", 0.0222, 0.6189, 0.1776], ["O", "1a", 0.0942, 0.093, 0.2145], ["O", "1a", 0.2306, 0.2302, 0.4594], ["O", "1a", 0.3103, 0.7051, 0.5], ["O", "1a", 0.3651, 0.9463, 0.8361], ["O", "1a", 0.423, 0.4236, 0.8777], ["O", "1a", 0.558, 0.5536, 0.1354], ["O", "1a", 0.6204, 0.0175, 0.1785], ["O", "1a", 0.7058, 0.307, 0.5003], ["O", "1a", 0.7749, 0.7731, 0.5305], ["O", "1a", 0.8895, 0.8877, 0.7988], ["O", "1a", 0.9451, 0.3656, 0.836]], "relaxed_in": "r²SCAN+U (U = 2.4 eV on Ni)", "starting_structure": "a calculated one from the Alexandria database"}, "values": {"band_gap_eV": 3.22, "gap_type": "between opposite spins", "valence_top_at": "zone-boundary point k = (0.5, 0.5, 0.5)", "conduction_bottom_at": "zone-boundary point k = (0, 0.5, 0)", "least_direct_gap_eV": 3.43, "least_direct_gap_at": "Γ", "sizes_of_the_largest_moments_within_atomic_spheres_μB": {"Ni": 1.71}}, "measured": ["Measured on NiNb2O6 (columbite-type orthorhombic, Pbcn): band gap 2.2 eV."], "ground_state": {"method": "r²SCAN+U", "program": "dft", "energy_above_hull_meV_per_atom": 62, "band_gap_eV": 2.27, "magnetic_order": "ferrimagnetic"}, "notes_on_the_results": {"notes": ["The valence top is in the spin of the positive moments, and the conduction bottom in the other.", "The remaining notes are on the crystal's structure and ground state.", "The crystal lies 62 meV per atom above another structure of this formula, a measured one (COD 2002316) in space group Pbcn.", "Its opposed Ni moments are equal, as in an antiferromagnet, and it counts as ferrimagnetic only because no symmetry relates their sites."]}, "run_times": {"this_property": ["HSE06 single point with band energies (18 atoms, 48 k-points, bands at 5 k-points, spin-polarised): 1.7 min on 16 vCPUs (AMD EPYC)."]}}